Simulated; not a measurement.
{"formula": "Zr6Cu5Ga", "space_group": "Immm", "property": "magnetic ground state among collinear orders", "method": {"name": "r²SCAN", "program": "dft", "known_error": "On metals with no moment on V to Ni or in an f shell in our tests, it told rightly whether a magnet has a net moment or is an antiferromagnet in 4 of 7, gave moments to 7 of 18 that have no magnetic order, and made weak magnets' moments several times too large. Its competing phases and elements may have used any of our builds. Put on one zero, their energies agreed within 0.13 meV per atom in nine of ten, but about one magnetic run in fifty ended in another state."}, "notes": ["The moments are spins alone, and a site's is that within a sphere whose radius is about 0.4 of its atom's shortest bond.", "A label such as Zr1 counts that element's sites, in the structure's order."], "caution": "Some of these results are doubtful; see the notes after them.", "values": {"magnetic_order": "ferromagnetic", "kind_of_order_is_decided_in_this_method": true, "net_moment_μB_per_formula_unit": 3.64, "magnetisation_T": 0.2, "site_moments_μB": {"Zr1": 0.22, "Zr2": 0.37, "Cu1": 0.06, "Cu2": 0.1, "Cu3": 0.08}, "spin_polarisation_at_fermi_level_percent": -51, "list_of_orders": [{"order": "parallel spins", "energy_meV_per_magnetic_atom": 0}, {"order": "spins opposed in all of the Zr1–Zr1 pairs at 3.22 Å, none of the Zr2–Zr2 pairs at 3.22 Å and all at 3.33 Å", "energy_meV_per_magnetic_atom": 15.1}, {"order": "spins opposed in half of the Zr2–Zr2 pairs at 3.22 Å and none at 3.33 Å (0.3 μB on only 2/3 of the Zr)", "energy_meV_per_magnetic_atom": 16.4}]}, "structure": {"cell": {"a": 4.628, "b": 6.576, "c": 13.893}, "sites": [["Zr", "4g", 0, 0.2445, 0], ["Zr", "8l", 0, 0.2528, 0.3304], ["Cu", "2b", 0, 0.5, 0.5], ["Cu", "4i", 0, 0, 0.1642], ["Cu", "4j", 0.5, 0, 0.3362], ["Ga", "2c", 0.5, 0.5, 0]], "relaxed_in": "r²SCAN", "starting_structure": "a calculated one from the Alexandria database"}, "ground_state": {"method": "r²SCAN", "program": "dft", "energy_above_hull_meV_per_atom": 75}, "notes_on_the_results": {"notes": ["By their coarse meshes of k-points, the list's energies can be several meV off.", "The polarisation is averaged over about 0.1 eV, and is negative since it favours the minority spin.", "DFT often gives a metal weak moments that the real one lacks, so this one's may not be real.", "This is the lowest state found from 18 collinear starts. The list's distances and energies, per Zr, are from rougher runs with fewer k-points, on the structure relaxed from parallel spins. With the two compared states relaxed and with the full k-points, the best other state lies 11.9 meV per Zr higher. The list leaves out further states, from +17.4 up."]}}